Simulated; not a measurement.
{"formula": "Sr5V3O12F", "space_group": "P6_3/m", "property": "point defect", "of": {"defect": "Mo on V's site"}, "method": {"name": "HSE06 supercell at one k-point, with the atoms held where r²SCAN left them after a search in PBEsol, and corrected for its size", "program": "VASP 6.6.1, with our DFT code for the band gap and the permittivities, and pydefect 0.10.1 for the correction"}, "notes": ["Charges from +1 to −1 were calculated, in a supercell of 84 atoms whose images lie 10.0 Å apart. There, at one mean-value k-point, away from Γ, VASP relaxed eleven defect structures with PBEsol, and then, with r²SCAN, the best at each charge that the defect held. A relaxation stops, often at its first step in the second functional, once it is predicted to gain under 4 meV more in the first or 8 meV in the second, and that gain is counted. One that runs out of steps may have up to 50 meV left. The size correction (after Kumagai and Oba) uses a static permittivity of 8.3 to 10.6 by axis.", "Where Mo has a partly filled d or f shell, its levels are less sure, since its structures and spins come from semilocal functionals, and a hybrid too can misplace such a shell.", "Each charge's spin was chosen at a k-point that splits degenerate levels, and in PBEsol unless another came close there, so a higher one may be the true one. Only the nearest neighbours are listed, so longer bonds may be left out.", "The remaining notes are on the crystal's structure and ground state.", "In our tests on thirteen oxides of pentavalent V, the gap in r²SCAN was from 13% narrower than the measured one to 30% wider, and more often wider."], "caution": "Some of these results are doubtful; see the notes after them.", "values": {"host_band_gap_eV": 5.66, "stable_charges": [1, 0, -1], "transition_levels": [{"charges": "+1/0", "above_valence_band_eV": 4.29, "below_conduction_band_eV": 1.37}, {"charges": "0/-1", "above_valence_band_eV": 5.39, "below_conduction_band_eV": 0.27}]}, "structure": {"cell": {"a": 10.008, "c": 7.43}, "sites": [["Sr", "4f", "1/3", "2/3", 0.0011], ["Sr", "6h", 0.0097, 0.2494, 0.25], ["V", "6h", 0.3991, 0.3678, 0.25], ["O", "6h", 0.1656, 0.6825, 0.25], ["O", "6h", 0.5297, 0.1268, 0.25], ["O", "12i", 0.0918, 0.3411, 0.5675], ["F", "2a", 0, 0, 0.25]], "relaxed_in": "r²SCAN", "starting_structure": "a calculated one from the Materials Project"}, "ground_state": {"method": "r²SCAN", "program": "our DFT code", "energy_above_hull_meV_per_atom": 0, "magnetic_order": "none"}, "notes_on_the_results": {"notes": ["VASP then ran HSE06 on three of the defect's structures and on the perfect cell, with the atoms held. Those are the states that were stable in r²SCAN or might become so, with any other spin that lay lowest in PBEsol but that neither of the two could hold, and the hybrid hasn't tested any other charge. The valence-band top is the perfect cell's highest level, moved by r²SCAN's step from its k-point to the true top, and the gap of 5.7 eV is HSE06's by our DFT code.", "As the Fermi level rises through the gap, the defect's charge goes from +1 to 0, then −1. (+1/0) lies 4.29 eV above the valence-band top and 1.37 eV below the conduction-band bottom. (0/−1) lies 5.39 eV above the valence-band top and 0.27 eV below the conduction-band bottom.", "Counting from the valence-band top, the study from r²SCAN's energies, in the same gap, has (+1/0) at 4.38 eV; (0/−1) at 5.23 eV.", "At a charge of +1, it has 4 O at 1.76 Å, where V had 4 O at 1.71 Å. At a charge of 0, with one unpaired electron and 80% of the atoms' spin on one Mo, it has 4 O at 1.82 Å, where V had 4 O at 1.71 Å. At a charge of −1, it has 4 O at 1.83 to 1.87 Å, where V had 4 O at 1.71 Å.", "In the study in r²SCAN, the last electron at a charge of −1 is bound hardly more deeply, if at all, than one that traps itself in the perfect crystal, which gains 0.96 eV with its self-interaction avoided. So it may belong or pass to the host, and that charge may not be stable. In such a compound of V, HSE06's gap may be too wide as well as too narrow, and the levels' depths err with it."], "on_the_method": {"known_error": "Twenty donors' levels were 0.13 eV from measured ones on average, but the eight deeper than 0.1 eV were 0.3 off and the worst 1.2."}}, "run_times": {"this_property": ["Our DFT code, r²SCAN single point (42 atoms, 3×3×3 k-mesh): 19 s on 4 vCPUs (AMD EPYC).", "Our DFT code, HSE06 single point with band energies (42 atoms, 12 k-points, bands at 6 k-points): 4.7 min on 16 vCPUs (AMD EPYC).", "Our DFT code, r²SCAN single point with band energies (42 atoms, 36 k-points, bands at 4 k-points): 13 s on 16 vCPUs (AMD EPYC).", "Our DFT code, r²SCAN DFPT Γ-point phonons, permittivity and Born charges with their ground state (42 atoms, 3×3×3 k-mesh, further k-points of its own for the field's response): 3.0 min on 16 vCPUs (AMD EPYC).", "pydefect, finite-size charge corrections, 12 runs: 2 to 3 s each on 4 vCPUs (AMD EPYC), summing to 31 s.", "Its runs, timed or not, include those on the perfect crystal, and the semilocal search for the defect's structures."]}}